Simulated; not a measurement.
{"formula": "CoGaSn", "space_group": "I4/mmm", "property": "orbital make-up of the electronic states", "method": {"name": "r²SCAN, with Löwdin's projections of the states", "program": "our DFT code", "known_error": "In our tests on 61 crystals, our DFT code and VASP agreed within 0.05 eV on a centre and 1 point on a share nine times in ten, but another choice of orbitals often changes a share by 10 to 60% of itself, and typically moves a centre by 0.1 eV, or by 0.3 for an early metal's d and 0.7 for a metal's p."}, "notes": ["Our DFT code projects the states on free atoms' orbitals, made orthogonal by Löwdin's method, and our own script averages over energy, so counts and shares are approximate.", "A shell's centre is the mean energy of the middle 80% of its filled states, over all its element's atoms, and its marks are the means around their 10% and 90% points. Its count includes its share of the bonds, so a formally empty shell has one too.", "Energies are from the Fermi level, and states are counted down to −12 eV, or −17 for Ga 4s, Ga 4p, Sn 5s and Sn 5p. A shell may have gaps between its marks, so its centre is a mean and needn't be a level. Weight in a distant band can pull a mark far out, and the centre too.", "Densities of states are of both spins, and are converged to about 5%, except beside narrow peaks and in dips. Those at the Fermi level are averaged over about 0.1 eV, so beside a steep edge they take in its tail.", "The rest of the states lies in shells that aren't named, such as most elements' outer s, or in no orbital, as between the atoms. Most metals' empty p shells aren't projected on, so their neighbours' counts and shares take in part of that weight.", "These states are calculated without spin–orbit coupling, which would split Sn 5p.", "The remaining notes are on the crystal's structure and ground state.", "r²SCAN puts the magnetic metals Cr, Fe and Co too low in energy beside many of their compounds, so one that has been made can seem unstable, most of all where that element is among its competing phases. r²SCAN puts grey tin, the reference for Sn, about 0.1 eV per atom too far below white tin, the metal (against the real difference in Mehl et al., arXiv:2010.07168). So a metal's formation energy can be about 0.1 eV too high for each Sn atom, as our fit to measured intermetallics also finds, with a wide scatter. That changes its energy above the hull only where elemental Sn is a competing phase."], "caution": "The crystal's structure or ground state is in some doubt; see the notes after the results.", "structure": {"cell": {"a": 3.912, "c": 12.564}, "sites": [["Co", "4e", 0, 0, 0.1113], ["Ga", "4c", 0, 0.5, 0], ["Sn", "4e", 0, 0, 0.3173]], "relaxed_in": "r²SCAN", "starting_structure": "a calculated one from the Alexandria database"}, "values": {"filled_shells": {"Co 3d": {"electrons_per_atom": 8.1, "centre_eV": -1.71, "lower_mark_eV": -3.5, "upper_mark_eV": -0.6}, "Ga 4s": {"electrons_per_atom": 1.1, "centre_eV": -7.28, "lower_mark_eV": -11.2, "upper_mark_eV": -3.0}, "Ga 4p": {"electrons_per_atom": 2.2, "centre_eV": -5.0, "lower_mark_eV": -9.9, "upper_mark_eV": -1.6}, "Sn 5s": {"electrons_per_atom": 1.4, "centre_eV": -7.35, "lower_mark_eV": -10.7, "upper_mark_eV": -2.9}, "Sn 5p": {"electrons_per_atom": 2.5, "centre_eV": -3.78, "lower_mark_eV": -8.6, "upper_mark_eV": -1.1}}, "states_at_the_fermi_level_per_eV_per_atom": 0.34, "mean_states_per_eV_per_atom_in_ranges_from_the_fermi_level": {"−1.5 to 0 eV": 1.06, "−0.3 to 0 eV": 0.46, "0 to 0.3 eV": 0.32, "0 to 1.5 eV": 0.42}, "shares_at_the_fermi_level_percent": {"Co 3d": 61, "Sn 5p": 15, "Ga 4p": 11, "Sn 5s": 6, "Ga 4s": 2, "the rest": 5}, "states_at_the_fermi_level_per_eV_per_atom_of_its_element": {"Co 3d": 0.62, "Ga 4s": 0.018, "Ga 4p": 0.12, "Sn 5s": 0.058, "Sn 5p": 0.15}}, "ground_state": {"method": "r²SCAN", "program": "our DFT code", "energy_above_hull_meV_per_atom": 165, "magnetic_order": "antiferromagnetic"}, "notes_on_the_results": {"notes": ["Within 1.5 eV of the Fermi level the density of states, per eV and atom and averaged over about 0.1 eV, is highest (1.78) at −1.15 eV. It stays above half of that from −2.68 to −0.73 eV, which reaches beyond those 1.5 eV. Within 1.5 eV of the Fermi level it is lowest (0.31) at +0.10 eV.", "The remaining notes are on the crystal's structure and ground state.", "DFT often gives a metal weak moments that the real one lacks, so this one's may not be real."]}, "run_times": {"this_property": ["Our DFT code, r²SCAN single point with density of states (12 atoms, 500 k-points, 2,916-point k-mesh for the density of states, spin-polarised): 2.4 min on 16 vCPUs (AMD EPYC)."]}}